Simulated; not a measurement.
{"formula": "Ca3Ag4Sn2", "space_group": "C2/m", "property": "plasma frequency and Fermi velocity", "method": {"name": "r²SCAN", "program": "The DFT code and BoltzTraP2 26.3.1", "known_error": "In our tests on 28 metals, its plasma frequencies missed the measured ones by 13% in the median and were mostly too high, most of all in the magnets Fe and FeSn, at 1.7 and 2.6 times the measured."}, "notes": ["BoltzTraP2 interpolated the bands from 2017 irreducible k-points. The sums over the Fermi surface are at 300 K, without spin–orbit coupling. The plasma frequency is Drude's, unscreened. All electrons are taken to have one mean free path λ, which isn't calculated. Correlations that make electrons heavier are left out."], "structure": {"cell": {"a": 11.087, "b": 4.756, "c": 9.161, "beta": 114.78}, "sites": [["Ca", "2a", 0, 0, 0], ["Ca", "4i", 0.3484, 0, 0.3162], ["Ag", "4i", 0.0879, 0, 0.422], ["Ag", "4i", 0.2823, 0, 0.9467], ["Sn", "4i", 0.3651, 0, 0.6991]], "relaxed_in": "r²SCAN", "starting_structure": "a calculated one from the Alexandria database"}, "values": {"plasma_frequency_eV": 3.81, "rms_fermi_velocity_1e5_m_per_s": 4.97, "resistivity_times_mean_free_path_1e-16_ohm_m2": 18.3, "lowest_plasma_frequency_eV": 2.91, "highest_plasma_frequency_eV": 4.56, "resistivity_times_mean_free_path_along_best_axis_1e-16_ohm_m2": 12.9, "resistivity_times_mean_free_path_along_worst_axis_1e-16_ohm_m2": 28.0}, "ground_state": {"method": "r²SCAN", "program": "dft", "energy_above_hull_meV_per_atom": 61, "magnetic_order": "none"}, "notes_on_the_results": {"notes": ["The plasma frequency is 4.56 eV along b, 3.77 at 3° from c and 2.91 at 3° from the normal to the bc plane, with a root mean square of 3.81. On their own k-mesh, these sums have 0.55 states per eV and atom at the Fermi level.", "The resistivity times λ is 12.9 × 10⁻¹⁶ Ω m² along b, 19.6 along c and 28.0 normal to the bc plane, with a harmonic mean of 18.3."]}, "run_times": {"this_property": ["r²SCAN single point with band energies, 8 runs (9 atoms, 192 k-points): from 10 s (bands at 104 k-points) to 30 s (bands at 1,008 k-points) on 16 vCPUs (AMD EPYC), summing to 2.6 min.", "BoltzTraP2, band interpolation and Boltzmann transport, 4 runs (9 atoms): from 4 s (4 bands, 104 irreducible k-points) to 22 s (5 bands, 2,017 irreducible k-points) on 4 vCPUs (AMD EPYC), summing to 37 s.", "Together these used 45 vCPU-minutes."]}}